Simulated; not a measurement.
{"property": "binding of a point defect to a dislocation", "host": "GaSb", "host_structure": "zinc-blende", "dislocation": "90° Shockley partial", "burgers_vector": "1/6⟨112⟩, 2.50 Å long", "line": "⟨110⟩", "glide_plane": "{111}", "core": "Ga core", "form": "glide set, with the double-period reconstruction", "defect": "Ge in place of Sb", "series": ["Substitutes for Sb, and its vacancy, at the 90° Shockley partial (Ga core; double period) in GaSb, by defect", "Ge in place of Sb at the dislocations of GaSb, by dislocation"], "definition": "The defect's energy in the perfect crystal less that at its best place found at the core, each over the same cell without it, so that a positive value means attraction. The defect is defined by the atoms added and removed, and may take any shape. The main value has the Fermi level at the middle of each method's own gap, and on each side the charge that HSE06 makes stable there, among those found. The cores' own bands keep their filling.", "cell": "A periodic cell of 576 atoms, 17.3 Å long along the line, has two straight dislocations of opposite sign, joined by a ribbon of intrinsic stacking fault. Each lies 21 Å from the nearest other, and the cell was strained to cancel its mean stress, except along the line. The two cores are chemically unlike, and can carry opposite charges, which shifts each one's electrostatic potential. One dislocation takes the defect.", "method": "Plane-wave PAW DFT in our DFT code, at 0 K, with no vibrations or spin–orbit coupling. Every run has a cutoff of 330 eV (the middle of its fade, and below the program's default for many elements), with our DFT code's larger frozen core for Sb, and Gaussian smearing of 0.01 eV. r²SCAN relaxed the structures, at its own lattice. The values in HSE06 and a dielectric-dependent r²SCAN hybrid (6.4% exact exchange, which is 1/ε∞ in r²SCAN) are single points on those. Each supercell's energy follows our DFT code's search for lower electronic states, magnetic ones included. The reference is a perfect supercell of 576 atoms with the same length along the line. Forces are under 0.02 eV/Å, at the k-point (¼, ¼, ¼). Charged cells have Kumagai and Oba's correction, with r²SCAN's static permittivity (a mean of 16.8), and the two cells are aligned by the potential at the atoms farthest from the cores. A charge counts only where our own test finds its carriers bound to the defect, and not spread through the cell or along a core. A carrier that only a hybrid's own relaxation would trap is missed.", "search": "At the core the learned potential PET-MAD made 64 relaxations, from unlike sites and from random leaps. At each charge of the main search another learned potential relaxed 44 starts. DFT relaxed 27 structures: the lowest of those and some sites picked for their strain or bonding, and at other charges its own lowest and some with a bond opened, and some for their likeness to the crystal's best. The perfect crystal was searched likewise, with 3 in DFT.", "known_errors": "This kind of calculation missed its small check against measurements. In Si, r²SCAN binds neutral O 44% and neutral B 90% more strongly than measured, and neutral Au 53% more weakly, though measurements average over sites. A weaker check of sites, mostly against images of nitride alloys, passed with 9 of 10: in eight cases in GaN, AlN and diamond (four from one experiment) r²SCAN puts the solute on the observed side of the core, as its size alone would, and in GaN it picks the dislocation that gathers more Al, but not the one that gathers more Mg. Binding energies in other hosts, and the charge levels, are unchecked. In 15 repeats, a cell with 1.8 times the atoms changed r²SCAN's binding by 0.025 eV (3%) on average, and by up to 0.08 eV (20%) for a charged dopant in GaAs. In 5, a longer line changed it by 0.016 eV (1%) on average. In 29 random cases, two searches from different seeds, one twice as wide and neither with exchanges of atoms, gave main values within 0.05 eV in 25. For a vacancy and an interstitial in SiC they differed by 0.6 and 0.7 eV (19 and 66%). In 6 cases the energy at some charge differed by over 0.1 eV, so the other charges and the levels are less sure. On 67 bindings in 14 semiconductors, r²SCAN in VASP differed by 0.024 eV (2%) on average, and at most by 0.18 eV (43%), for Cu in InP. That leaves out five in which VASP ended in another spin state, and those in which it gave no value. In 58 tests of r²SCAN, PBEsol and RPBE on small cells, these settings gave forces within 0.5% of those at 600 eV with the default cores.", "doubts": ["A charged defect's binding here includes the electrostatic potential of a charged line, which depends on the distance to the other core, and in a real crystal on its screening.", "Some of these results are doubtful; see the notes after them."], "charge": {"at_the_core": -1, "in_the_perfect_crystal": -1}, "binding_energy_eV": {"r²SCAN": -0.18, "HSE06": -0.18, "dielectric-dependent r²SCAN hybrid": -0.19}, "agreement": "All find repulsion. They span 0.01 eV, or 5% of their mean size.", "by_charge": {"+3": {"r²SCAN at the core": "leaves holes in a band", "r²SCAN in the perfect crystal": "not calculated"}, "+1": {"r²SCAN at the core": "4 Ga at 2.43–2.49 Å, 0.0 μB, but not stable while the clean core is neutral, so the core itself may hold these carriers", "r²SCAN in the perfect crystal": "leaves holes in a band"}, "0": {"r²SCAN at the core": "4 Ga at 2.43–2.49 Å, 0.8 μB, but not stable while the clean core is neutral, so the core itself may hold these carriers", "r²SCAN in the perfect crystal": "leaves holes in a band"}, "−1": {"r²SCAN at the core": "4 Ga at 2.47–2.50 Å, 0.0 μB", "r²SCAN in the perfect crystal": "4 Ga at 2.46 Å, 0.0 μB", "binding_eV": {"r²SCAN": -0.18, "HSE06": -0.18}}}, "charge_levels": {"about": "Transitions between the charges that count, in eV above the perfect crystal's valence edge, so with no shallow, hydrogen-like ones. HSE06 has only the charges that r²SCAN makes stable in or near its gap, at the core or in the crystal. The core's are given only within the window in which the clean core stays neutral, as judged by the clean array's bands and by opening a bond to trap two carriers.", "r²SCAN": {"crystal's_gap": 0.42, "in_the_perfect_crystal": "none found", "window": [0.07, 0.37], "at_the_core": "none found", "binding_eV_with_the_Fermi_level_at_the_window's_ends": [-0.18, -0.18]}, "HSE06": {"crystal's_gap": 0.78, "in_the_perfect_crystal": "none found", "window": [0.1, 0.68], "at_the_core": "none found", "binding_eV_with_the_Fermi_level_at_the_window's_ends": [-0.18, -0.18]}}, "by_place": {"about": "r²SCAN's binding at each unlike place that it relaxed, with the charge −1 there and in the perfect crystal.", "columns": ["x from the core's middle (Å)", "y", "the clean site's volume (% over the crystal's)", "nearest atoms", "binding (eV)"], "rows": [[12.4, 9.9, 0.2, "4 Ga at 2.46 Å", 0.0, "between the dislocations"], [-2.7, -4.3, 1.5, "4 Ga at 2.47–2.50 Å", -0.18], [1.3, -4.2, 5.1, "4 Ga at 2.48–2.53 Å", -0.19], [-3.6, 2.8, -1.1, "4 Ga at 2.41–2.49 Å", -0.24], [3.6, 2.9, -3.3, "4 Ga at 2.42–2.44 Å", -0.25], [-2.5, -4.1, 6.9, "4 Ga at 2.49–2.57 Å", -0.26], [-4.5, -0.8, -2.6, "4 Ga at 2.44–2.48 Å", -0.28], [0.8, -0.7, 2.6, "4 Ga at 2.44–2.52 Å", -0.41]]}, "structures_in_r²SCAN": {"about": "Of the main states. Atoms are given in Å from the guest, with z along the line, and at the core y normal to {111}. The crystal's nearest neighbours are 2.66 Å apart. A Löwdin charge depends on its basis, and suits only a comparison of the two places.", "clean_core": {"period_ang": 8.67, "in_8.67_ang_of_line": {"rings_of_3_4_5_or_7_atoms": {"5": 4, "7": 8}, "atoms_without_their_four_usual_neighbours": {"Ga bonded to 1 Ga and 3 Sb": 4}}, "shortest_and_longest_bonds_ang": {"Ga–Sb": [2.61, 2.79], "Ga–Ga": [2.49, 2.5]}, "least_and_greatest_bond_angle_deg": [91, 135]}, "at_the_core": {"ang_from_the_core's_middle": 5.0, "side": "away from the extra half-plane (stretched)", "clean_site's_Voronoi_volume_percent_over_the_crystal's": 1.5, "clean_site's_neighbours": {"Ga": 4}, "electron's_potential_energy_at_the_clean_site_over_the_far_atoms'_eV": 0.09, "nearest_atoms": "4 Ga at 2.47–2.50 Å", "ang_off_its_site": 0.0, "host_atoms_that_moved_over_0.3_bonds": 0, "Lowdin_charge_e": -0.09, "moment_added_to_the_cell_muB": 0.0, "charge_correction_eV": 0.03, "atoms": ["Ge 0.00 0.00 0.00", "Ga 0.08 -2.47 0.00", "Ga 2.32 0.87 -0.14", "Ga -1.20 0.85 -2.02", "Ga -1.15 0.88 2.04", "Sb 1.83 3.51 -0.49", "Sb -2.38 -3.56 0.01", "Sb -3.71 0.00 2.16", "Sb 0.19 0.18 -4.30", "Sb 0.19 0.18 4.30", "Sb 1.40 -3.48 2.13", "Sb 1.40 -3.48 -2.14", "Sb -3.74 -0.04 -2.18", "Sb 3.98 0.10 1.95", "Ga -0.62 4.39 0.05", "Sb -1.87 3.47 -2.07", "Sb 3.97 0.10 -2.18", "Sb -1.53 3.55 2.38"]}, "in_the_perfect_crystal": {"nearest_atoms": "4 Ga at 2.46 Å", "ang_off_its_site": 0.0, "host_atoms_that_moved_over_0.3_bonds": 0, "Lowdin_charge_e": -0.1, "moment_added_to_the_cell_muB": 0.0, "charge_correction_eV": 0.04, "atoms": ["Ge 0.00 0.00 0.00", "Ga 2.32 0.82 0.00", "Ga 0.00 -2.46 0.00", "Ga -1.16 0.82 2.01", "Ga -1.16 0.82 -2.01", "Sb 1.23 -3.51 2.14", "Sb 3.72 0.01 2.14", "Sb 3.72 0.01 -2.14", "Sb 1.23 -3.51 -2.14", "Sb 2.49 3.50 0.00", "Sb -2.47 -3.51 0.00", "Sb -3.71 0.01 -2.16", "Sb -1.25 3.50 2.16", "Sb -3.71 0.01 2.16", "Sb -1.25 3.50 -2.16", "Sb -0.02 0.01 4.30", "Sb -0.01 0.01 -4.30"]}}, "notes_on_the_results": {"doubts": ["The defect is hardly bound or is repelled, so the value is only that of the best place tried, 5 Å from the core's middle, and would tend to zero farther out.", "Our DFT code warned of gap_may_close in HSE06 and the dielectric-dependent r²SCAN hybrid."]}, "run_times": ["r²SCAN relaxation of the host alone in the dipole's cell, with a search for lower electronic states, in our DFT code (576 atoms): 64 s on one H100.", "a search of a defect's sites and shapes, with the learned potential PET-MAD, 2 runs (576 atoms): 206 to 251 s each on 16 vCPUs (AMD EPYC).", "r²SCAN relaxation of the defect in the dipole's cell, with a search for lower electronic states, in our DFT code, 27 runs (576 atoms): 60 to 173 s each on one H100.", "relaxations with a learned potential, and not DFT, 7 runs (576 atoms): 3 to 8 s each on one shared H100.", "HSE06 single point of the defect in the dipole's cell, with a search for lower electronic states, in our DFT code, 3 runs (576 atoms): 130 to 146 s each on one H100.", "HSE06 single point of the host alone in the dipole's cell, with a search for lower electronic states, in our DFT code (576 atoms): 132 s on one H100.", "r²SCAN relaxation of carriers that the clean core traps, in the dipole's cell, with a search for lower electronic states, in our DFT code, 2 runs (576 atoms): 65 to 146 s each on one H100.", "HSE06 single point of carriers that the clean core traps, in the dipole's cell, with a search for lower electronic states, in our DFT code (576 atoms): 147 s on one H100.", "dielectric-dependent r²SCAN hybrid single point of the defect in the dipole's cell, with a search for lower electronic states, in our DFT code (576 atoms): 178 s on one H100.", "dielectric-dependent r²SCAN hybrid single point of the host alone in the dipole's cell, with a search for lower electronic states, in our DFT code (576 atoms): 180 s on one H100.", "r²SCAN relaxation of the host alone in the perfect supercell, with a search for lower electronic states, in our DFT code (576 atoms): 57 s on one H100.", "r²SCAN relaxation of the defect in the perfect supercell, with a search for lower electronic states, in our DFT code, 3 runs (576 atoms): 58 to 71 s each on one H100.", "HSE06 single point of the defect in the perfect supercell, with a search for lower electronic states, in our DFT code (576 atoms): 144 s on one H100.", "HSE06 single point of the host alone in the perfect supercell, with a search for lower electronic states, in our DFT code (576 atoms): 136 s on one H100.", "dielectric-dependent r²SCAN hybrid single point of the defect in the perfect supercell, with a search for lower electronic states, in our DFT code (576 atoms): 163 s on one H100.", "dielectric-dependent r²SCAN hybrid single point of the host alone in the perfect supercell, with a search for lower electronic states, in our DFT code (576 atoms): 161 s on one H100."]}